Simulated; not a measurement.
{"formula": "Ga2Te2Se", "space_group": "Cc", "property": "electronic permittivity and Born charges", "method": {"name": "HSE06 perturbation theory, with the ions held, on the structure from r²SCAN+rVV10", "program": "dft", "known_error": "In our tests of HSE06 on 19 crystals without moments, the electronic permittivity was typically 2% from the measured one, and at worst 35% too low."}, "notes": ["The indices and the reflectance, at normal incidence, hold well below the gap and above the vibrations, and the polarisability is by Clausius and Mossotti's relation. A single permittivity is a mean over directions, and the single index and the reflectance follow from the mean electronic permittivity. The principal indices are listed lowest first, and the birefringence is their spread.", "Tensors have x along a and y in the plane of a and b, and a Born tensor is that of the atom at its site's listed position, with a row for each direction of the field. An element's sites are numbered in the structure's order.", "The structure's stability wasn't tested in HSE06.", "The values leave out spin–orbit coupling.", "The remaining notes are on the crystal's structure and ground state.", "The gap in r²SCAN+rVV10 is typically 20 to 30% too narrow, by our tests.", "With spin–orbit coupling a gap in r²SCAN+rVV10 is usually too narrow, so it needn't be nearer the real one than the gap without."], "caution": "Some of these results are doubtful; see the notes after them.", "structure": {"cell": {"a": 12.297, "b": 7.06, "c": 7.907, "beta": 120.76}, "sites": [["Ga", "4a", 0, 0.057, 0], ["Ga", "4a", 0.1551, 0.3948, 0.4973], ["Te", "4a", 0.0133, 0.4159, 0.1093], ["Te", "4a", 0.3562, 0.3877, 0.1137], ["Se", "4a", 0.1992, 0.0888, 0.6331]], "relaxed_in": "r²SCAN+rVV10", "starting_structure": "a calculated one from the Open Quantum Materials Database"}, "values": {"electronic_permittivity": 7.78, "refractive_index": 2.79, "principal_refractive_indices": [2.726, 2.791, 2.852], "birefringence": 0.127, "reflectance_below_the_gap": 0.223, "electronic_polarisability_Å3_per_formula_unit": 24.4, "electronic_permittivity_tensor": [[7.52, 0, -0.24], [0, 7.79, 0], [-0.24, 0, 8.04]], "born_charges_e": [{"site": "Ga1", "mean": 2.58, "tensor": [[2.46, 0.42, 0.04], [-0.68, 2.62, 0.27], [-0.31, 0.08, 2.66]]}, {"site": "Ga2", "mean": 2.57, "tensor": [[2.51, 0.53, -0.45], [-0.47, 2.45, 0.15], [0.07, 0.48, 2.76]]}, {"site": "Te1", "mean": -1.69, "tensor": [[-1.21, -0.54, 0.59], [-0.5, -1.8, -0.23], [0.42, -0.14, -2.05]]}, {"site": "Te2", "mean": -1.58, "tensor": [[-1.97, 0.07, 0.11], [0.1, -0.83, 0.49], [0.14, 0.5, -1.96]]}, {"site": "Se", "mean": -1.88, "tensor": [[-1.78, -0.65, -0.29], [-0.61, -2.44, 0.09], [-0.32, -0.04, -1.41]]}]}, "ground_state": {"method": "r²SCAN+rVV10", "program": "dft", "energy_above_hull_meV_per_atom": 15, "magnetic_order": "none"}, "notes_on_the_results": {"notes": ["The DFT code puts the error of ε∞ from its k-points at 0.19, or 2.4% of its mean, which is within the 5% that we allow.", "Where the gap without exact exchange is narrow or closed, as it is here, HSE06's electronic permittivity can be far off."]}, "run_times": {"this_property": ["HSE06 single point (10 atoms, 3×3×3 k-mesh): 38 s on 16 vCPUs (Intel Xeon).", "HSE06 DFPT permittivity and Born charges with their ground state (10 atoms, 3×3×3 k-mesh, 6×6×6 k-mesh for the field's response in a reduced basis, 2×2×2 k-mesh for the exact exchange in that response): 37 min on 32 vCPUs (Intel Xeon).", "Together these used 20 vCPU-hours."]}}